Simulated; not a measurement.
{"formula": "LaGd3O4Br4", "space_group": "Amm2", "property": "refractive index and optical absorption", "method": {"name": "r²SCAN+rVV10 by independent particles, moved to HSE06's gap, without excitons, local fields, phonons or spin–orbit coupling", "program": "dft", "known_error": "We have no test on magnets, and in our tests on 54 other crystals with direct gaps over 1.2 eV, it missed the refractive index measured below the gap by 3% on average."}, "notes": ["The remaining notes are on the crystal's structure and ground state.", "The gap in r²SCAN+rVV10 is typically 20 to 30% too narrow, by our tests.", "r²SCAN+rVV10 can choose the wrong magnetic order, or give one to a crystal that really has none."], "caution": "The crystal's structure or ground state is in some doubt; see the notes after the results.", "values": {"refractive_index_at_long_wavelengths": 2.01, "electronic_permittivity": 4.04, "refractive_index_at_589_nm": 2.05, "refractive_index_at_589_nm_by_polarisation": {"along a": 2.07, "along b": 2.07, "along c": 2.0}, "birefringence_at_long_wavelengths": 0.071, "birefringence_at_589_nm": 0.074, "abbe_number": 40, "onset_of_direct_absorption_at_1_per_μm_eV": 5.74, "onset_above_band_gap_eV": 0.19, "onset_of_direct_absorption_at_10_per_μm_eV": 6.03, "direct_absorption_at_589_nm_per_μm": 0, "efficiency_of_an_ideal_solar_cell_0.5_μm_thick_by_direct_absorption_percent": 0.0}, "structure": {"cell": {"a": 3.943, "b": 7.895, "c": 15.816}, "sites": [["La", "2a", 0, 0, 0], ["Gd", "2a", 0, 0, 0.4882], ["Gd", "4e", 0.5, 0.2488, 0.846], ["O", "2b", 0.5, 0, 0.416], ["O", "2b", 0.5, 0, 0.919], ["O", "4d", 0, 0.2468, 0.4174], ["Br", "2a", 0, 0, 0.2432], ["Br", "2a", 0, 0, 0.7488], ["Br", "4e", 0.5, 0.2356, 0.5927]], "relaxed_in": "r²SCAN+rVV10", "starting_structure": "a calculated one from the Materials Project"}, "ground_state": {"method": "r²SCAN+rVV10", "program": "dft", "energy_above_hull_meV_per_atom": 8, "magnetic_order": "antiferromagnetic", "kind_of_order_is_decided_in_this_method": false}, "notes_on_the_results": {"notes": ["Every transition is moved up by 1.31 eV, which makes the least direct gap 5.55 eV, as in HSE06. That is also its band gap.", "The transition across r²SCAN+rVV10's least direct gap is forbidden or nearly so: its Kane energy 2|p|²/m is under 0.01 eV. The first transition at that point whose mean Kane energy is 1 eV or more lies 1.22 eV higher.", "The polarisations' onsets lie close together: their spread, from where one reaches 1 per μm to where all do, is 0.03 eV.", "Up to 13 eV, the mean ε₂, smoothed by 0.1 eV, has a peak of 6.8 at 9.9 eV.", "In a magnet one shift for all transitions is crude, and those within an ion's own shell, which colour many such crystals, are missing. Local fields would lower the index and the absorption most for light polarised perpendicular to its layers. In our tests on four layered semiconductors, that index less the one within the layers was 0.2 to 0.6 too high, so a large birefringence may be half the real one, and a small one many times too small or of the wrong sign. r²SCAN+rVV10 misplaces the f levels of La and Gd, so the transitions from or to them are unreliable.", "The onsets share the error of HSE06's gap. In our tests on crystals other than halides to which it gave 4 to 6 eV, HSE06 missed 14 measured band gaps by 0.4 eV on average, nearly always too narrow, and 28 edges of absorption by as much, either way.", "The remaining notes are on the crystal's structure and ground state.", "The magnetic order is undecided, since the lowest states are too close to rank with confidence.", "The gap depends on the order: in r²SCAN+rVV10 and on the same k-points, another state, with a net moment of 7.0 μB per formula unit, has a gap that is 0.07 eV narrower."]}, "run_times": {"this_property": ["HSE06 single point with band energies (24 atoms, 18 k-points, bands at 7 k-points, spin-polarised): 3.2 min on 16 vCPUs (Intel Xeon).", "r²SCAN+rVV10 single point with independent-particle optics (24 atoms, 120 k-points, 30-point k-mesh for the optics, 307 bands, k·p interpolation between the k-points, spin-polarised): 6.8 min on 16 vCPUs (Intel Xeon).", "r²SCAN+rVV10 single point with independent-particle optics (24 atoms, 120 k-points, 1 k-point for the optics, 146 empty bands, spin-polarised): 7.7 min on 16 vCPUs (Intel Xeon).", "Together these used 4.7 vCPU-hours."]}}